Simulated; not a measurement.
{"series": "Core levels after a step on α-cristobalite SiO₂(101) with 4.9 single silanols per nm²: M(OEt)₄ binds at O–H and loses OEt as EtOH", "what_changes": "the central atom M", "about": "These values are gathered from the members' own records, and the series may have further members that aren't given here. A pair of members is compared in the methods that have both. The methods disagree on it if two put it in opposite orders, each by more than any stated margin, and it's otherwise too close to tell if one is within that margin. Signs are counted likewise. A percentage is null where the mean size is within the margin. Agreement between methods doesn't show that they're right.", "quantities": [{"quantity": "O 1s binding energy from the clean face's vacuum level, in eV", "methods_and_checks": ["Plane-wave PAW DFT in VASP 6.6.1, as the difference of total energies with and without a core hole, corrected on a surface for the hole's periodic images. Each functional takes the same structure, which r²SCAN+rVV10 in our DFT code relaxed, mostly from a learned potential's proposal. Each element's binding energies are tied to one measured line, so the functionals' agreement on their size shows little, and it's their changes between members that test them. The runs have a frozen core, and on our test molecules r²SCAN's 2p shifts of Al, Si, P and S were on average 6 to 7% larger than all-electron PySCF's, by up to 0.6 eV, and some metals' were off by as large a share or more. A small shift whose initial- and final-state parts nearly cancel can be off by a larger one. A member with unlike atoms of an element gives the sort that its note names. Unless the quantity names an element, that atom can be of another element from one member to the next, as the one that binds comes first. Outside metals each face has its own zero, its vacuum level, so a change of binding energy between faces includes that of their potentials, and spectra wouldn't show it as it stands. Members can differ in their site and coverage, and their own records have the known errors."], "members": [{"member": "Hf (monomer)", "note": "1s of O in C6H15HfO3, bonded to C and Hf; its sort is unchecked against measurements", "r²SCAN": 536.62, "HSE06": 536.59, "PBEsol": 536.74}, {"member": "Si", "note": "1s of O in C6H15O3Si, bonded to C and Si; its sort is unchecked against measurements", "r²SCAN": 538.14, "HSE06": 538.12, "PBEsol": 538.22}], "agreement": {"margin": 0.1, "all methods": {"on_each_member's_sign": {"agree": 2, "disagree": 0}, "on_each_pair's_order": {"agree": 1, "disagree": 0}}, "HSE06 against r²SCAN": {"on_each_member's_sign": {"agree": 2, "disagree": 0}, "on_each_pair's_order": {"agree": 1, "disagree": 0}, "mean_difference": -0.025, "mean_absolute_difference_as_percent_of_the_mean_size": 0.0, "mean_absolute_difference_in_changes_between_members_as_percent_of_their_mean_size": 0.7}, "PBEsol against r²SCAN": {"on_each_member's_sign": {"agree": 2, "disagree": 0}, "on_each_pair's_order": {"agree": 1, "disagree": 0}, "mean_difference": 0.1, "mean_absolute_difference_as_percent_of_the_mean_size": 0.0, "mean_absolute_difference_in_changes_between_members_as_percent_of_their_mean_size": 2.6}}}, {"quantity": "C 1s binding energy from the clean face's vacuum level, in eV", "methods_and_checks": ["Plane-wave PAW DFT in VASP 6.6.1, as the difference of total energies with and without a core hole, corrected on a surface for the hole's periodic images. Each functional takes the same structure, which r²SCAN+rVV10 in our DFT code relaxed, mostly from a learned potential's proposal. Each element's binding energies are tied to one measured line, so the functionals' agreement on their size shows little, and it's their changes between members that test them. The runs have a frozen core, and on our test molecules r²SCAN's 2p shifts of Al, Si, P and S were on average 6 to 7% larger than all-electron PySCF's, by up to 0.6 eV, and some metals' were off by as large a share or more. A small shift whose initial- and final-state parts nearly cancel can be off by a larger one. A member with unlike atoms of an element gives the sort that its note names. Unless the quantity names an element, that atom can be of another element from one member to the next, as the one that binds comes first. Outside metals each face has its own zero, its vacuum level, so a change of binding energy between faces includes that of their potentials, and spectra wouldn't show it as it stands. Members can differ in their site and coverage, and their own records have the known errors."], "members": [{"member": "Hf (monomer)", "note": "1s of C in C6H15HfO3, bonded to 2 H, O and C; its sort is unchecked against measurements", "r²SCAN": 291.74, "HSE06": 291.77, "PBEsol": 291.72}, {"member": "Si", "note": "1s of C in C6H15O3Si, bonded to 2 H, O and C; its sort is unchecked against measurements", "r²SCAN": 292.2, "HSE06": 292.25, "PBEsol": 292.14}], "agreement": {"margin": 0.1, "all methods": {"on_each_member's_sign": {"agree": 2, "disagree": 0}, "on_each_pair's_order": {"agree": 1, "disagree": 0}}, "HSE06 against r²SCAN": {"on_each_member's_sign": {"agree": 2, "disagree": 0}, "on_each_pair's_order": {"agree": 1, "disagree": 0}, "mean_difference": 0.04, "mean_absolute_difference_as_percent_of_the_mean_size": 0.0, "mean_absolute_difference_in_changes_between_members_as_percent_of_their_mean_size": 4.3}, "PBEsol against r²SCAN": {"on_each_member's_sign": {"agree": 2, "disagree": 0}, "on_each_pair's_order": {"agree": 1, "disagree": 0}, "mean_difference": -0.04, "mean_absolute_difference_as_percent_of_the_mean_size": 0.0, "mean_absolute_difference_in_changes_between_members_as_percent_of_their_mean_size": 8.7}}}, {"quantity": "shift from the substrate's own line, of a surface atom that the species has changed, in eV", "methods_and_checks": ["Plane-wave PAW DFT in VASP 6.6.1, as the difference of total energies with and without a core hole, corrected on a surface for the hole's periodic images. Each functional takes the same structure, which r²SCAN+rVV10 in our DFT code relaxed, mostly from a learned potential's proposal. Each element's binding energies are tied to one measured line, so the functionals' agreement on their size shows little, and it's their changes between members that test them. The runs have a frozen core, and on our test molecules r²SCAN's 2p shifts of Al, Si, P and S were on average 6 to 7% larger than all-electron PySCF's, by up to 0.6 eV, and some metals' were off by as large a share or more. A small shift whose initial- and final-state parts nearly cancel can be off by a larger one. A member with unlike atoms of an element gives the sort that its note names. Unless the quantity names an element, that atom can be of another element from one member to the next, as the one that binds comes first. Outside metals each face has its own zero, its vacuum level, so a change of binding energy between faces includes that of their potentials, and spectra wouldn't show it as it stands. Members can differ in their site and coverage, and their own records have the known errors."], "members": [{"member": "Hf (monomer)", "note": "1s of surface O bonded to Si, and to Hf of the species; its sort is unchecked against measurements", "r²SCAN": -1.4, "HSE06": -1.4, "PBEsol": -1.35}, {"member": "Si", "note": "1s of surface O bonded to Si, and to Si of the species; its sort is unchecked against measurements", "r²SCAN": 0.06, "HSE06": 0.04, "PBEsol": 0.07}], "agreement": {"margin": 0.1, "all methods": {"on_each_member's_sign": {"agree": 1, "disagree": 0, "too_close_to_tell": 1}, "on_each_pair's_order": {"agree": 1, "disagree": 0}}, "HSE06 against r²SCAN": {"on_each_member's_sign": {"agree": 1, "disagree": 0, "too_close_to_tell": 1}, "on_each_pair's_order": {"agree": 1, "disagree": 0}, "mean_difference": -0.01, "mean_absolute_difference_as_percent_of_the_mean_size": 1.4, "mean_absolute_difference_in_changes_between_members_as_percent_of_their_mean_size": 1.4}, "PBEsol against r²SCAN": {"on_each_member's_sign": {"agree": 1, "disagree": 0, "too_close_to_tell": 1}, "on_each_pair's_order": {"agree": 1, "disagree": 0}, "mean_difference": 0.03, "mean_absolute_difference_as_percent_of_the_mean_size": 4.1, "mean_absolute_difference_in_changes_between_members_as_percent_of_their_mean_size": 2.7}}}]}